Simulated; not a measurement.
{"formula": "Sr2FeH6", "space_group": "Fm-3m", "property": "lattice thermal conductivity", "of": {"temperature_K": 300}, "method": {"name": "the phonons' Boltzmann equation with three-phonon, four-phonon and isotope scattering, and wave-like tunnelling between branches, on forces from r²SCAN", "program": "The DFT code, phono3py 4.13 and FourPhonon 1.3, with our own scripts for the force constants", "known_error": "In our test of r²SCAN near 300 K on 44 crystals that are bonded in three dimensions, it lay typically 13% above single crystals' measured values and 50% above polycrystals', and one in ten was off by a factor of 2. None of those was a metal or a magnet, or held hydrogen."}, "notes": ["The conductivity is a mean over directions, for the perfect lattice as it is at 0 K, whether or not that survives to this temperature.", "The force constants were fitted to the forces in 56 randomly displaced supercells, with Born charges found by perturbation theory with r²SCAN.", "The strongest bonds set the cubic forces' share, which says little of a loosely held atom.", "The carriers' medians are weighted by the heat that each mode carries, and that of the free path needn't be the product of the other two. These medians follow whichever modes still carry the heat, so more scattering can raise them.", "Branches are counted from the lowest at each wavevector.", "The phonons' mesh has 1,331 wavevectors, and a listed mode's share of the heat is that of all its equivalent wavevectors together. The modes nearest Γ also stand for the longer waves that the mesh misses, so their shares, and those of the lowest frequencies, depend on the mesh.", "Tunnelling between branches is in the conductivity, and is left out of the shares of the heat and of the medians.", "The grains' walls are taken to scatter every phonon.", "The crystal is taken as perfectly ordered, and any mixing of its elements on one kind of site, as in a solid solution, would usually lower the conductivity, and greatly if their masses differ widely.", "Hydrogen's zero-point motion is large, and its effect on the force constants is left out. In our test, r²SCAN gave LiH 1.5 times its measured conductivity, and NaH 3 times a pressed pellet's.", "Wavevectors q are in the reciprocal axes of the conventional cell.", "The remaining notes are on the crystal's structure and ground state.", "The gap in r²SCAN is typically 20 to 30% too narrow, by our tests."], "values": {"conductivity_W_per_m_K": 17, "isotopically_pure_conductivity_W_per_m_K": 17, "conductivity_in_100_nm_grains_W_per_m_K": 9.2, "frequency_below_which_heat_is_carried_in_100_nm_grains_cm-1": {"50%": 100, "90%": 158}, "percent_of_heat_by_the_lowest_three_branches_in_100_nm_grains": 66, "lattice_thermal_diffusivity_mm2_per_s": 9.8, "isochoric_heat_capacity_MJ_per_m3_K": 1.71, "heat_carriers": {"median_free_path_nm": 73, "median_speed_km_per_s": 3.0, "median_lifetime_ps": 23, "percent_of_heat_capacity_that_carries_half_the_heat": 2.5}, "frequency_below_which_heat_is_carried_cm-1": {"50%": 84, "90%": 144}, "percent_of_heat_by_frequency_cm-1": {"0 to 40": 18, "40 to 60": 14, "60 to 80": 15, "80 to 100": 14, "100 to 120": 12, "120 to 140": 12, "140 to 160": 9, "over 160": 5}, "percent_of_heat_by_branch": {"1": 17, "2": 30, "3": 28, "4": 12, "5": 5, "6": 5, "7 to 27": 3}, "modes_that_carry_the_most_heat": [{"branch": 2, "at": "q = (1/11, 1/11, 1/11)", "equivalent_wavevectors": 8, "frequency_cm-1": 23, "speed_km_per_s": 3.2, "lifetime_ps": 190, "percent_of_heat": 5.2}, {"branch": 1, "at": "q = (1/11, 1/11, 1/11)", "equivalent_wavevectors": 8, "frequency_cm-1": 23, "speed_km_per_s": 3.2, "lifetime_ps": 190, "percent_of_heat": 5.2}, {"branch": 3, "at": "q = (3/11, 1/11, 1/11)", "equivalent_wavevectors": 24, "frequency_cm-1": 70, "speed_km_per_s": 5.0, "lifetime_ps": 24, "percent_of_heat": 3.3}, {"branch": 3, "at": "q = (2/11, 0, 0)", "equivalent_wavevectors": 6, "frequency_cm-1": 45, "speed_km_per_s": 5.4, "lifetime_ps": 60, "percent_of_heat": 3.1}, {"branch": 2, "at": "q = (3/11, 3/11, 1/11)", "equivalent_wavevectors": 24, "frequency_cm-1": 60, "speed_km_per_s": 3.2, "lifetime_ps": 53, "percent_of_heat": 2.8}, {"branch": 3, "at": "q = (5/11, 1/11, 1/11)", "equivalent_wavevectors": 24, "frequency_cm-1": 109, "speed_km_per_s": 4.6, "lifetime_ps": 26, "percent_of_heat": 2.6}, {"branch": 3, "at": "q = (1/11, 1/11, 1/11)", "equivalent_wavevectors": 8, "frequency_cm-1": 36, "speed_km_per_s": 4.9, "lifetime_ps": 39, "percent_of_heat": 2.5}, {"branch": 2, "at": "q = (5/11, 3/11, 1/11)", "equivalent_wavevectors": 48, "frequency_cm-1": 77, "speed_km_per_s": 3.0, "lifetime_ps": 25, "percent_of_heat": 2.2}], "heat_capacity_weighted_anharmonic_linewidth_percent_of_frequency": 1.7, "cubic_forces_at_classical_thermal_displacements_percent_of_harmonic": 18, "four_phonon_percent_of_heat_carrying_phonons_scattering": 7, "tunnelling_percent_of_conductivity": 1}, "structure": {"cell": {"a": 7.403}, "sites": [["Sr", "8c", 0.25, 0.25, 0.25], ["Fe", "4a", 0, 0, 0], ["H", "24e", 0.218, 0, 0]], "relaxed_in": "r²SCAN", "starting_structure": "a calculated one from the Materials Project"}, "ground_state": {"method": "r²SCAN", "program": "dft", "energy_above_hull_meV_per_atom": 0, "magnetic_order": "none"}, "notes_on_the_results": {"notes": ["The conductivity would be 9% higher without four-phonon scattering, and 2% lower in the relaxation-time approximation.", "Our own correction for the longest sound waves, which phono3py's mesh samples poorly, gives 9% of the conductivity.", "By the fitted force constants, the lowest optical mode at Γ is 143 cm⁻¹, with 100% of its kinetic energy on Sr; and the lowest mode of the waves that double the cell, at X, is 90 cm⁻¹, moving the atoms mostly across the wavevector, with 100% of its kinetic energy on Sr. A mode can be low because its atoms are heavy, so these shares needn't show which atom is held most loosely.", "A separate calculation of its harmonic spectrum, by frozen waves, found no imaginary mode at its own wavevectors."]}, "run_times": {"this_property": ["Drawing of randomly displaced supercells: 1 s on 4 vCPUs (AMD EPYC).", "r²SCAN single point, 36 runs: from 11 s (27 atoms, 24 k-points) to 22 s (45 atoms, 12 k-points) on 4 vCPUs (AMD EPYC), summing to 10 min.", "r²SCAN single point, 24 runs: from 5 s (36 atoms, 24 k-points) to 10 s (45 atoms, 16 k-points) on 16 vCPUs (AMD EPYC), summing to 3.3 min.", "r²SCAN DFPT permittivity and Born charges with their ground state (9 atoms, 5×5×5 k-mesh, further k-points of its own for the field's response): 12 s on 4 vCPUs (AMD EPYC).", "phono3py and FourPhonon, phonon Boltzmann transport with three-phonon scattering and randomly sampled four-phonon processes, after a fit of force constants to given forces (9 atoms, 1,331 three-phonon q-points): 54 s on 16 vCPUs (AMD EPYC).", "Together these used 1.8 vCPU-hours."]}}